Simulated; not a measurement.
{"formula": "Gd4B4O11F2", "space_group": "C2/c", "property": "effective masses", "method": {"name": "r²SCAN without spin–orbit coupling or phonons, as the bare bands' conductivity masses, averaged over each edge's carriers at 300 K", "program": "The DFT code and BoltzTraP2 26.3.1"}, "notes": ["A carrier's mass is the harmonic mean over directions.", "The distance to the next band is the least at one k-point, among the states within 0.1 eV of the edge.", "Spin–orbit coupling on its heavy atoms can change the masses markedly.", "The moments are held in their order, which a real crystal may have lost at 300 K. Another order, even of nearly the same energy, can halve or double a heavy mass.", "Values are capped at 50 mₑ. A heavier mass is only rough, and the interpolation's noise can make it far too light.", "Coordinates of k are in the reciprocal axes of the conventional cell.", "The remaining notes are on the crystal's structure and ground state.", "The gap in r²SCAN is typically 20 to 30% too narrow, by our tests.", "r²SCAN can choose the wrong magnetic order, or give one to a crystal that really has none."], "caution": "Some of these results are doubtful; see the notes after them.", "values": {"electron_mass_mₑ": "over 50", "electron_masses_by_direction_mₑ": {"along b": "over 50", "at 2° from a": "over 50", "at 2° from the normal to the ab plane": "over 50"}, "electron_density_of_states_mass_mₑ": "over 50", "conduction_bottom_at": "near k = (1, 0.07, 0)", "distance_to_the_next_conduction_band_of_its_spin_eV": 0.0, "hole_mass_mₑ": 5.4, "hole_masses_by_direction_mₑ": {"along a": 2.5, "along b": 8.2, "along c": 38}, "hole_density_of_states_mass_mₑ": 8.2, "effective_density_of_valence_states_at_300_K_per_cm3": 5.9e+20, "valence_top_at": "zone-boundary point k = (1, 0, −0.5)", "distance_to_the_next_valence_band_of_its_spin_eV": 0.0}, "structure": {"cell": {"a": 13.598, "b": 4.638, "c": 13.734, "beta": 91.19}, "sites": [["Gd", "8f", 0.0591, 0.0208, 0.3705], ["Gd", "8f", 0.2202, 0.0181, 0.13], ["B", "8f", 0.0931, 0.4767, 0.214], ["B", "8f", 0.0955, 0.454, 0.5247], ["O", "4e", 0, 0.3467, 0.25], ["O", "8f", 0.0796, 0.1648, 0.535], ["O", "8f", 0.0877, 0.3686, 0.1057], ["O", "8f", 0.0989, 0.2206, 0.7246], ["O", "8f", 0.1144, 0.4402, 0.9343], ["O", "8f", 0.1742, 0.3153, 0.257], ["F", "8f", 0.2305, 0.0247, 0.4232]], "relaxed_in": "r²SCAN", "starting_structure": "a calculated one from the Materials Project"}, "ground_state": {"method": "r²SCAN", "program": "dft", "energy_above_hull_meV_per_atom": 16, "magnetic_order": "antiferromagnetic", "kind_of_order_is_decided_in_this_method": false}, "notes_on_the_results": {"notes": ["Electrons, whose edge lies at a point near k = (1, 0.07, 0): 880 mₑ along b, 900 at 2° from a and 2300 at 2° from the normal to the ab plane, with a harmonic mean of 1100. Their density-of-states mass, with all bands and valleys, is 78 mₑ. Two bands of one spin meet at the edge, to within 5 meV.", "The valence band comes within 0.02 eV of its top at a point near k = (1, 0.07, 0) too.", "Two bands of one spin meet at the valence top, to within 5 meV.", "HSE06 puts the conduction bottom near k = (0.33, 0.2, −0.33), so the electrons' masses may differ from these.", "HSE06 puts the valence top near k = (1, 0.07, 0), so the holes' masses may differ from these.", "The conduction bottom is probably gadolinium's empty 4f level, as it chiefly was in 161 of the 162 similar crystals with such heavy electrons whose edges we analysed. The electrons' masses then depend strongly on where that level falls, and in one repeat a second code's was nearly three times as heavy.", "A check of the slopes at some points suggests that the interpolation makes the electrons about 11% too heavy.", "The remaining notes are on the crystal's structure and ground state.", "The magnetic order is undecided, since the lowest states are too close to rank with confidence.", "The gap depends on the order: in r²SCAN and on the same k-points, another state, with a net moment of 7.0 μB per formula unit, has a gap that is 0.06 eV narrower."], "on_the_method": {"known_error": "We have no test on magnets or on bands as narrow as its electrons' and holes', whose masses depend strongly on the functional, and whose real carriers often hop as small polarons."}}, "run_times": {"this_property": ["r²SCAN single point with band energies, 7 runs (42 atoms, 96 k-points, spin-polarised): from 63 s (bands at 1 k-point) to 4.5 min (bands at 160 k-points) on 16 vCPUs (AMD EPYC), summing to 21 min.", "BoltzTraP2, band interpolation and Boltzmann transport (42 atoms, 70 bands, 158 irreducible k-points): 10 s on 4 vCPUs (AMD EPYC).", "Together these used 5.7 vCPU-hours."]}}